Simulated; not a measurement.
{"formula": "Co2NiSi", "space_group": "I-4m2", "property": "electric field gradients and quadrupole couplings", "method": {"name": "r²SCAN", "program": "our DFT code", "known_error": "In our tests on 74 crystals, none a known magnet or with a U, 83 quadrupole couplings lay typically 10% from the measured ones, but small ones can be far off, and in four salts with nearly degenerate d orbitals Fe's Mössbauer splittings were mostly 1.6 to 3 times too large."}, "notes": ["The gradients are for atoms at rest. Vzz is the tensor's principal value of largest size. A coupling is the size of eQVzz/h, for the isotope's tabulated quadrupole moment Q (Stone, IAEA, INDC(NDS)-0833, 2021). A site's number counts its element's sites in the structure's order.", "The gradient at Ni is less sure than the known error says. In our repeats of gradients over 0.3 × 10²¹ V/m² that passed our other checks, our DFT code's and VASP's sizes differed by over a quarter at 17 of 48 sites of Ni and 12 of 44 of Ir, against 4% of all others.", "The gradients are those of the magnetic state, whose order, uneven filling of the orbitals or slight distortion can give a site a gradient or an asymmetry that the structure's symmetry forbids. Where it makes a site's atoms differ, the largest is given. An NQR line leaves out the hyperfine field of that order, which would split it.", "The remaining notes are on the crystal's structure and ground state.", "r²SCAN puts the magnetic metals Cr, Fe and Co too low in energy beside many of their compounds, so one that has been made can seem unstable, most of all where that element is among its competing phases.", "r²SCAN can give a metal moments that are too large, or that the real one lacks, and can choose the wrong order."], "caution": "Some of these results are doubtful; see the notes after them.", "values": {"sites": {"Co1": {"Vzz_1e21_V_per_m2": 2.95, "asymmetry": 0.0, "Vzz_axis": "along c", "isotope": "59Co", "quadrupole_coupling_size_MHz": 30.0, "highest_NQR_line_MHz": 6.43}, "Co2": {"Vzz_1e21_V_per_m2": -1.91, "asymmetry": 0.0, "Vzz_axis": "along c", "isotope": "59Co", "quadrupole_coupling_size_MHz": 19.4, "highest_NQR_line_MHz": 4.15}, "Ni": {"Vzz_1e21_V_per_m2": 2.42, "asymmetry": 0.0, "isotope": "61Ni", "quadrupole_coupling_size_MHz": 9.46, "highest_NQR_line_MHz": 4.73}, "Si": {"Vzz_1e21_V_per_m2": -0.1, "asymmetry": 0.0}}}, "structure": {"cell": {"a": 3.561, "c": 6.63}, "sites": [["Co", "2a", 0, 0, 0], ["Co", "2c", 0, 0.5, 0.25], ["Ni", "2b", 0, 0, 0.5], ["Si", "2d", 0, 0.5, 0.75]], "relaxed_in": "r²SCAN", "starting_structure": "a calculated one from the Alexandria database"}, "ground_state": {"method": "r²SCAN", "program": "our DFT code", "energy_above_hull_meV_per_atom": 75, "magnetic_order": "ferromagnetic"}, "notes_on_the_results": {"notes": ["By Löwdin's projections, Co1's d orbitals hold 7.94 electrons, and dxy + dx²−y² − (dxz + dyz)/2 − dz² is +0.04, with z along the axis of Vzz; Co2's d orbitals hold 7.83 electrons, and dxy + dx²−y² − (dxz + dyz)/2 − dz² is −0.03, with z along the axis of Vzz. These counts move charge from anions to cations, so they compare only between sites with like neighbours, and to about 0.03 electron. A positive imbalance makes Vzz more positive, but uneven p orbitals, which aren't counted, often outweigh it.", "At Ni and Si, a coarser mesh of k-points may change the gradient by up to a quarter, or by 0.04 × 10²¹ V/m² where it is small."]}, "run_times": {"this_property": ["Our DFT code, r²SCAN single point with electric field gradients, 2 runs (4 atoms, spin-polarised): 33 s (9,216 k-points) and 1.7 min (25,725 k-points) on 16 vCPUs (AMD EPYC).", "Our DFT code, r²SCAN single point (4 atoms, 5,488 k-points, spin-polarised): 3.5 min on 4 vCPUs (Intel Xeon).", "Together these used 50 vCPU-minutes."]}}